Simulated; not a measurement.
{"formula": "MoRu3", "space_group": "P-6m2", "property": "electric field gradients and quadrupole couplings", "method": {"name": "r²SCAN", "program": "dft", "known_error": "In our tests on 74 crystals, 83 quadrupole couplings of various elements lay typically 10% from the measured ones, and within 25% four times in five, though small ones can be far off."}, "notes": ["The gradients are for atoms at rest. Vzz is the tensor's principal value of largest size. A coupling is the size of eQVzz/h, for the isotope's tabulated quadrupole moment Q (Stone, IAEA, INDC(NDS)-0833, 2021). A site's number counts its element's sites in the structure's order."], "caution": "Some of these results are doubtful; see the notes after them.", "values": {"sites": {"Mo": {"Vzz_1e21_V_per_m2": -1.83, "asymmetry": 0.0, "Vzz_axis": "along c", "isotope": "95Mo", "quadrupole_coupling_size_MHz": 0.972, "highest_NQR_line_MHz": 0.292}, "Ru1": {"Vzz_1e21_V_per_m2": -3.06, "asymmetry": 0.0, "isotope": "101Ru", "quadrupole_coupling_size_MHz": 34.0, "highest_NQR_line_MHz": 10.2}, "Ru2": {"Vzz_1e21_V_per_m2": -1.96, "asymmetry": 0.0, "isotope": "101Ru", "quadrupole_coupling_size_MHz": 21.8, "highest_NQR_line_MHz": 6.54}}}, "structure": {"cell": {"a": 2.729, "c": 8.698}, "sites": [["Mo", "1a", 0, 0, 0], ["Ru", "1b", 0, 0, 0.5], ["Ru", "2h", "1/3", "2/3", 0.2559]], "relaxed_in": "r²SCAN", "starting_structure": "an ordered model of a disordered alloy, made by putting other elements into a structure from the Materials Project or the Crystallography Open Database and relaxing it with the learned potential PET-OMat"}, "ground_state": {"method": "r²SCAN", "program": "dft", "energy_above_hull_meV_per_atom": 108, "magnetic_order": "none"}, "notes_on_the_results": {"notes": ["By Löwdin's projections, Mo's d orbitals hold 5.24 electrons, and dxy + dx²−y² − (dxz + dyz)/2 − dz² is +0.16, with z along the axis of Vzz. These counts move charge from anions to cations, so they compare only between sites with like neighbours, and to about 0.03 electron. A positive imbalance makes Vzz more positive, but uneven p orbitals, which aren't counted, often outweigh it.", "At Ru1 and Ru2, a coarser mesh of k-points may change the gradient by up to a quarter, or by 0.04 × 10²¹ V/m² where it is small.", "The remaining notes are on the crystal's structure and ground state.", "The crystal lies 108 meV per atom above another structure of this formula, one from the Materials Project in space group P6_3/mmc."]}, "run_times": {"this_property": ["r²SCAN single point with electric field gradients (4 atoms, 21,853 k-points): 18 s on 16 vCPUs (AMD EPYC).", "r²SCAN single point with electric field gradients (4 atoms, 9,000 k-points): 26 s on 4 vCPUs (AMD EPYC).", "r²SCAN single point (4 atoms, 4,608 k-points): 16 s on 4 vCPUs (AMD EPYC).", "Together these used 7.6 vCPU-minutes."]}}